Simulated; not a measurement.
{"formula": "Sr2Pd2In3", "space_group": "C2/m", "property": "Bader charges", "method": {"name": "r²SCAN, with Bader's analysis of the density", "program": "our DFT code", "known_error": "In our tests on over 100 crystals, our DFT code's and VASP's mean charges of an element differed by 0.01 e in the median, and by about 0.3 e at most, in perchlorates, where our DFT code's match a calculation with all the electrons."}, "notes": ["Sites are numbered by element in the order of the structure's list, and are given only where an element's atoms differ by 0.05 e or more.", "A Bader charge is not an oxidation state: in a salt it's usually smaller, and in an alloy it also counts how the atoms share the space.", "Our own script averages the atoms' charges, and gives any maximum of the density on a bond between two like atoms of a non-metal or metalloid to those atoms.", "Electrons between the atoms, as in an electride, count as an atom's unless the density has a maximum there."], "structure": {"cell": {"a": 11.186, "b": 4.485, "c": 7.928, "beta": 117.32}, "sites": [["Sr", "4i", 0.3598, 0, 0.2268], ["Pd", "4i", 0.3714, 0, 0.7975], ["In", "2a", 0, 0, 0], ["In", "4i", 0.1427, 0, 0.4425]], "relaxed_in": "r²SCAN", "starting_structure": "a calculated one from the Alexandria database"}, "values": {"mean_charges_e": {"Sr": 1.33, "Pd": -1.07, "In": -0.18}, "charges_of_unlike_sites_e": {"In1": -0.11, "In2": -0.21}, "mean_basin_volumes_Å3": {"Sr": 20.8, "Pd": 26.3, "In": 27.5}}, "ground_state": {"method": "r²SCAN", "program": "our DFT code", "energy_above_hull_meV_per_atom": 33, "magnetic_order": "none"}, "run_times": {"this_property": ["Our DFT code, r²SCAN single point with Bader charges (7 atoms, 525 k-points): 12 s on 16 vCPUs (AMD EPYC)."]}}